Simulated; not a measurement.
{"film": "amorphous In–Zn oxide (In:Zn = 1:5)", "defect": "an oxygen vacancy", "method": "Plane-wave PAW DFT in VASP 6.6.1, with the potentials In_d, Ga_d_GW, Zn, O and H, at 450 eV, in a periodic amorphous cell of about 72 metal atoms, made self-consistent at the one k-point (¼, ¼, ¼). Each run begins with a rough one in PBEsol, which in a charged cell gives a BRMIX warning, as it starts from neutral atoms. Every run is a single point at a structure that r²SCAN relaxed in our DFT code, in a cell that a learned potential had quenched. A defect's structure is a minimum from a search about one site. It needn't be the lowest there, nor its charge the stable one. The cell has one defect for about 100 O, and a uniform background cancels any charge. Its O are matched to the perfect film's by the least movement, which also names any vacant site, and a distance from the defect is from the nearest of that site and its H. r²SCAN and LAK are meta-GGAs, and HSE06 is a screened hybrid. A shift is a core electron's binding energy, as XPS sees it, less its element's mean in the perfect cell. An initial-state shift has no hole, and is that of the depth of r²SCAN's 1s level, for the metals too. A shift with the hole comes from the cost in total energy of taking an electron from one atom's O 1s, In 3d, Ga 2p or Zn 2p shell and out of the cell, while the valence electrons relax, without spin, and the atoms and the other core electrons are held. That cost less the 1s level's depth is set against its mean over eight O, or two atoms of that metal, drawn at random from the perfect cell, and the difference is added to the initial-state shift. A defect's cell is aligned with the perfect one on the levels of the half of the atoms that lie furthest from the defect. The atoms described are any hydroxyl's O, the nearest metal to any H on metal and, where electrons are trapped, the nearby metal or pair of metals whose spheres gain most s electrons in r²SCAN. Beside an H, those must also match the metals that hold the electrons in our DFT code. If that leaves no O or no metal, the most changed one is added, which is that within 4 Å whose 1s level the defect moves most, up or down. In, Ga and Zn count as bonded to O within 2.65, 2.35 and 2.5 Å, and to H within 2.45, 2.2 and 2.25, and H to O within 1.3.", "film's_making": "The film is modelled by 6 cubic, periodic and stoichiometric cells of 150 atoms, with no surface and no hydrogen of their own. A learned potential cooled each from a melt, at 30 K/ps from 1,900 to 700 K, at no pressure. Most compositions were cooled more slowly, but those like this one then tend to crystallise. 2 more of this film's cells were dropped for beginning to crystallise. r²SCAN relaxed the cells to zero pressure, though a cube keeps a shear stress of about 1 GPa, and aged them: it put a vacancy (neutral, and +2) or a proton at each O, or a hydride beside each metal atom, relaxed, undid that and relaxed again, and kept any form that was over 0.04 eV lower with no O–O or metal–metal bond. A wider search can still find lower ones. A sputtered or ALD film isn't made so, and its structure may differ.", "known_errors": "An initial-state shift can have the wrong sign beside a defect: in our first 450 or so defects, r²SCAN's hole added 0.4 to 1.0 eV at a hydroxyl, and took 0.3 to 1.0 eV from a metal with trapped electrons, 0.2 ± 0.1 from a hydride's metal and 0.1 ± 0.2 from an O beside a vacancy. Beside a charged defect that was alone, with no free carriers, the shifts would be roughly 0.2 eV higher for each positive charge and lower for each negative one, which can be 100% of them, and that isn't added. The few drawn atoms leave the zero of the shifts with a hole unsure by about 0.04 eV, or 8% of a shift of 0.5 eV. In five defects' cells, a cutoff of 600 eV or four k-points moved r²SCAN's shifts by at most 0.01 eV, or 2% of their mean size. Between gases, such shifts were within about 5% of those of PySCF with all electrons, though each metal had only two or three gases. No larger cell was tried, and no second code has repeated a film.", "lab_check": "Against hydroxyls' measured O 1s shifts in eight crystalline hydroxides and oxyhydroxides, r²SCAN's were 14% (0.16 eV) off on average, mostly too small, which passes our bar of 25%. LAK's and HSE06's were 12% off. In amorphous InGaZnO₄, ZnGa₂O₄ and ZnAl₂O₄, seven separations of O 1s from a metal's line, less the same in that metal's own oxide, were 92% (0.23 eV) off in r²SCAN, which misses that bar, though the sources themselves scatter by 0.1 to 0.3 eV. The shifts of metal–metal bonds in GaSe and InSe had the right sign and were 33% too small, but are too few for a test. No shift at a vacancy or a hydride was checked.", "series": "XPS shifts: oxygen vacancies in amorphous In–Zn oxide (In:Zn = 1:5)", "cell": {"name": "cell 1, site 131", "atoms_with_no_defect": "In12 Zn60 O78", "side_Å": 12.31, "film's_density_g/cm³": 5.92}, "charge": "0", "metals_about_the_vacant_site_in_the_perfect_film": "InZn3", "atoms_within_4_Å_of_the_defect_or_described_below,_by_their_numbers_in_this_cell,_xyz_in_Å": "the vacant site: 0.00 0.00 0.00; Zn 32: -1.03 1.29 -0.14; Zn 58: -0.60 -0.90 -1.43; Zn 65: 0.13 -0.34 2.09; In 9: 2.02 -0.79 0.03; O 76: 0.78 -2.24 -0.84; O 135: -1.87 0.00 1.86; O 88: 1.98 0.45 1.78; Zn 47: 1.39 1.70 -1.93; O 120: -0.19 2.73 1.16; O 83: -0.37 2.45 -1.73; O 130: -2.41 -1.75 -0.89; O 82: 2.77 0.28 -1.63; O 121: 1.44 -2.15 2.06; Zn 37: -2.71 -1.58 1.10; O 93: -3.00 1.63 -0.15; O 128: -0.23 -1.04 -3.30; O 97: 2.44 2.73 -0.34; In 11: 1.95 2.73 1.72; Zn 53: 0.17 -3.87 0.14", "about_this_form": ["In r²SCAN this form's highest filled level lies over the conduction edge or within 0.3 eV of it, so in a larger cell the band may take its electrons.", "The perfect film here is a lower form of the cell, to which the search for this defect led, though the drawn atoms are the first form's."], "atoms": [{"line": "O 1s of atom 88", "is": "the most changed O within 4 Å", "neighbours_(and_how_many_O_each_metal_has)": "Zn at 2.03 Å (4 O), In at 2.15 Å (5 O), In at 2.21 Å (5 O), In at 2.28 Å (6 O)", "from_the_defect_Å": 2.7, "in_the_perfect_film": "Zn at 2.11 Å (5 O), In at 2.15 Å (5 O), In at 2.19 Å (6 O), In at 2.25 Å (6 O)", "moved_from_there_Å": 0.09, "initial-state_shift_in_r²SCAN_eV": 0.57, "of_which_the_change_from_the_perfect_film_eV": 0.47, "shift_with_the_hole_eV": {"r²SCAN": 0.13, "LAK": 0.13, "HSE06": 0.14}}, {"line": "Zn 2p of atom 58", "is": "a metal with a share of the trapped electrons", "neighbours": "O at 1.91, 2.02 and 2.07 Å; nearest metal Zn at 2.58 Å", "from_the_defect_Å": 1.79, "in_the_perfect_film": "O at 1.89, 1.97, 2.00 and 2.03 Å; nearest metal Zn at 2.76 Å", "moved_from_there_Å": 0.24, "s_electrons_gained_in_r²SCAN": 0.05, "initial-state_shift_in_r²SCAN_eV": 0.48, "of_which_the_change_from_the_perfect_film_eV": 0.63, "shift_with_the_hole_eV": {"r²SCAN": -0.33, "LAK": -0.39, "HSE06": -0.43}}], "other_atoms_within_4_Å": {"columns": "the atom (and its neighbours), its distance from the defect in Å, its initial-state shift in r²SCAN, and the change in that from the perfect film, in eV", "rows": ["Zn 32 (3 O, was 4 O) 1.66 0.62 0.73", "Zn 65 (4 O, was 5 O) 2.12 1.00 0.41", "In 9 (5 O, was 6 O) 2.17 0.51 0.51", "O 76 (InZn3) 2.52 0.08 0.38", "O 135 (Zn4) 2.64 0.55 0.37", "Zn 47 (4 O) 2.92 0.32 0.14", "O 120 (In2Zn2) 2.97 0.13 0.03", "O 83 (Zn4) 3.02 -0.02 0.03", "O 130 (Zn4) 3.11 0.47 -0.01", "O 82 (InZn3) 3.23 0.68 0.12", "O 121 (In2Zn3) 3.31 0.42 0.19", "Zn 37 (4 O) 3.33 0.49 0.09", "O 93 (Zn4) 3.42 -0.23 -0.02", "O 128 (Zn3) 3.47 -0.57 -0.09", "O 97 (In2Zn2) 3.68 -0.11 0.01", "In 11 (6 O) 3.77 0.08 0.07", "Zn 53 (4 O) 3.88 0.06 0.08"]}, "initial-state_shifts_in_r²SCAN_of_the_cell's_77_O": {"mean_change_from_the_perfect_film_of_the_11_within_4_Å_eV": 0.13, "greatest_eV": {"here": 0.7, "at_the_same_sites_in_the_perfect_film": 0.59}, "number_over_+0.8_eV": {"here": 0, "at_the_same_sites_in_the_perfect_film": 0}}, "mean_seconds_for_one_hole_on_16_vCPUs,_with_the_last_two_starting_from_r²SCAN's_orbitals": {"the start in PBEsol": 166, "r²SCAN": 285, "LAK": 433, "HSE06": 1647}, "run_times": ["r²SCAN ground state, with core levels and field gradients, in VASP, 2 runs (149 to 150 atoms): 295 to 401 s each on 16 vCPUs (AMD EPYC, Intel Xeon).", "single points with a core hole in r²SCAN, then LAK, then HSE06, in VASP, 2 runs (149 atoms): 2,167 to 2,899 s each on 16 vCPUs (AMD EPYC, Intel Xeon).", "LAK ground state, with core levels and field gradients, in VASP (149 atoms): 449 s on 16 vCPUs (Intel Xeon).", "HSE06 ground state, with core levels and field gradients, in VASP (149 atoms): 3,441 s on 16 vCPUs (AMD EPYC)."]}